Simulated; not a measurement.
{"formula": "Ba3CaLa2Cu6O13", "space_group": "Cm", "property": "relaxed structure and formation energy", "method": {"name": "r²SCAN", "program": "dft", "known_error": "On oxides and halides in our tests, it missed measured formation enthalpies by 0.07 eV per atom and volumes by 1% on average. Its competing phases and elements may have used any of our builds. Put on one zero, their energies agreed within 0.13 meV per atom in nine of ten, but about one magnetic run in fifty ended in another state."}, "notes": ["A learned potential took the relaxation's first steps, and DFT finished it. No distortion of lower symmetry was looked for, except any that an order of spins or orbitals brings, so the crystal may be unstable against one.", "The hull is built from a list of measured and predicted phases of these elements, in the same method. Most of those were relaxed by a learned potential and then loosely by DFT, which in a few left the potential's cell as it was.", "In our tests the cohesive energies of 22 transition metals missed by 0.4 eV per atom on average, and a compound carries its elements' errors in proportion.", "A label such as Ba1 counts that element's sites, in the structure's order.", "r²SCAN binds monovalent Cu in oxides too weakly against divalent Cu and the metal, by about 0.1 eV for each Cu atom in our test against measurement. So it makes Cu₂O unstable against CuO and Cu, though the real one is stable.", "r²SCAN can choose the wrong magnetic order, or give one to a crystal that really has none."], "caution": "Some of these results are doubtful; see the notes after them.", "values": {"formation_energy_eV_per_atom": -2.07, "energy_above_hull_meV_per_atom": 22, "cohesive_energy_eV_per_atom": 5.12, "band_gap_eV": 0.29, "gap_is_direct": false, "least_direct_gap_eV": 0.43, "density_g_per_cm3": 6.15, "volume_Å3_per_atom": 14.26, "magnetic_order": "antiferromagnetic", "kind_of_order_is_decided_in_this_method": true, "net_moment_μB_per_formula_unit": 0.0, "dimensions_of_bonding": 3, "is_polar": true, "nearest_neighbours_Å": {"Cu–O": 1.8, "Ca–O": 2.42, "La–O": 2.43, "Ba–O": 2.76}, "neighbours": {"Ba1": "8 O (2 at 2.76, 2 at 2.82 and 4 at 2.86 Å) [1 more O at 3.60 Å]", "Ba2 and Ba3": "9 O at 2.76 to 3.12 Å", "Ca": "8 O at 2.42 to 2.59 Å [CaO₈ cube]", "La1": "9 O (7 at 2.43 to 2.61 and 2 at 3.23 Å) and 4 Cu (2 at 3.20 and 2 at 3.27 Å)", "La2": "8 O (4 at 2.49, 1 at 2.50 and 3 at 2.58 Å) [LaO₈ cube]", "Cu1": "5 O (4 at 1.92 to 1.96 and 1 at 2.43 Å) [CuO₅ square pyramid]", "Cu2": "3 O (1 at 1.80, 1 at 1.82 and 1 at 1.89 Å) [CuO₃, flat, with angles of 95, 108 and 157°]", "Cu3": "5 O (4 at 1.93 to 1.96 and 1 at 2.57 Å)", "O1, O5 and O9": "2 Cu at 1.93 to 1.96 Å (173 to 175° apart), 1 Ca at 2.42 to 2.44 Å, 1 La at 2.49 Å and 2 Ba at 2.82 to 2.88 Å", "O2, O4 and O8": "2 Cu at 1.92 to 1.96 Å (172 to 177° apart), 2 La at 2.50 to 2.61 Å, 1 Ca at 2.48 to 2.59 Å and 1 Ba at 2.78 to 2.93 Å", "O3": "2 Cu at 1.89 Å (146° apart), 1 La at 2.55 Å and 2 Ba at 2.95 and 3.12 Å", "O6": "2 Cu at 1.82 and 2.43 Å, 2 La at 2.43 and 3.23 Å and 2 Ba at 2.76 and 2.84 Å", "O7": "2 Cu at 1.80 and 2.57 Å and 4 Ba at 2.76 to 2.86 Å"}, "shortest_distances_of_other_pairs_Å": {"Ca–Cu": 3.16, "Cu–Cu": 3.34, "Ba–Cu": 3.37, "Ca–La": 3.48, "Ba–Ca": 3.57, "Ba–La": 3.63, "Ba–Ba": 3.82}, "lowest_mixture_of_other_formulas": [{"formula": "Ba2LaCu4O8", "space_group": "Cmmm", "share_of_atoms": 0.45, "formation_energy_eV_per_atom": -1.875, "structure_is_by_analogy": true}, {"formula": "Ba2LaCu3O6", "space_group": "P4/mmm", "share_of_atoms": 0.36, "formation_energy_eV_per_atom": -2.101, "structure_is_from": "the Materials Project"}, {"formula": "Ca2CuO3", "space_group": "Immm", "share_of_atoms": 0.12, "formation_energy_eV_per_atom": -2.418, "structure_is_from": "the Materials Project"}, {"formula": "La2CuO4", "space_group": "I4/mmm", "share_of_atoms": 0.07, "formation_energy_eV_per_atom": -2.874, "structure_is_from": "the Materials Project"}], "energy_above_that_mixture_meV_per_atom": 22}, "structure": {"cell": {"a": 7.712, "b": 7.813, "c": 11.83, "beta": 90.33}, "sites": [["Ba", "2a", 0, 0, 0], ["Ba", "2a", -0.0035, 0, 0.3831], ["Ba", "2a", 0.4949, 0, 0.0024], ["Ca", "2a", 0.4964, 0, 0.7007], ["La", "2a", 0.4976, 0, 0.4069], ["La", "2a", 0.9951, 0, 0.6931], ["Cu", "4b", 0.2428, 0.2506, 0.5516], ["Cu", "4b", 0.2475, 0.2312, 0.2015], ["Cu", "4b", 0.2472, 0.2504, 0.8336], ["O", "2a", 0.2476, 0, 0.825], ["O", "2a", 0.249, 0, 0.5519], ["O", "2a", 0.3005, 0, 0.2335], ["O", "2a", 0.7377, 0, 0.5631], ["O", "2a", 0.7473, 0, 0.8266], ["O", "4b", 0.212, 0.2907, 0.3488], ["O", "4b", 0.2519, 0.2575, 0.0508], ["O", "4b", 0.4923, 0.2446, 0.5554], ["O", "4b", 0.4972, 0.2502, 0.8237]], "relaxed_in": "r²SCAN", "before_relaxation": {"source": "a calculated one from the Materials Project", "space_group": "Cm", "cell": {"a": 7.765, "b": 7.879, "c": 11.931, "beta": 90.5}, "sites": [["Ba", "2a", 0, 0, 0], ["Ba", "2a", 0.0008, 0, 0.3783], ["Ba", "2a", 0.4917, 0, 0.0057], ["Ca", "2a", 0.4961, 0, 0.6987], ["La", "2a", 0.5002, 0, 0.4047], ["La", "2a", 0.995, 0, 0.6896], ["Cu", "4b", 0.2446, 0.2508, 0.5464], ["Cu", "4b", 0.2464, 0.2387, 0.2014], ["Cu", "4b", 0.246, 0.2508, 0.8324], ["O", "2a", 0.246, 0, 0.8241], ["O", "2a", 0.2511, 0, 0.5495], ["O", "2a", 0.289, 0, 0.2299], ["O", "2a", 0.7378, 0, 0.5625], ["O", "2a", 0.7469, 0, 0.8231], ["O", "4b", 0.2103, 0.2942, 0.3487], ["O", "4b", 0.2517, 0.2641, 0.0498], ["O", "4b", 0.4938, 0.2437, 0.5528], ["O", "4b", 0.496, 0.2517, 0.8194]]}}, "notes_on_the_results": {"notes": ["Through its 8 O, Ba1 shares faces with 4 Ba, 1 La and 4 Cu, and corners with 4 Ba, 4 Ca and 4 Cu. Through its 9 O, Ba2 shares faces with 5 La and 4 Cu, edges with 2 Cu, and corners with 5 Ba, 4 Ca and 2 Cu. Through its 9 O, Ba3 shares faces with 4 Ba, 1 Ca and 4 Cu, edges with 2 Cu, and corners with 5 Ba, 5 La and 2 Cu. Through its 8 O, Ca shares faces with 1 Ba and 1 La, edges with 4 La and 8 Cu, and corners with 8 Ba. Through its 9 O, La1 shares faces with 4 Ba, 1 Ca and 4 Cu, edges with 2 Cu, and corners with 1 Ba, 8 La and 2 Cu. Through its 8 O, La2 shares faces with 2 Ba, edges with 4 Ca and 8 Cu, and corners with 4 Ba and 4 La. Through its 5 O, Cu1 shares faces with 2 Ba and 2 La, edges with 2 Ca and 2 La, and corners with 5 Cu (Cu–O–Cu 154 to 177°). Through its 3 O, Cu2 shares edges with 2 Ba and 1 La, and corners with 4 Ba, 1 La and 3 Cu (Cu–O–Cu 146 to 172°). Through its 5 O, Cu3 shares faces with 4 Ba, edges with 2 Ca and 2 La, and corners with 5 Cu (Cu–O–Cu 172 to 175°).", "The formation energy is relative to bcc Ba, fcc Ca, double hcp La, fcc Cu and O₂ molecules.", "Learned potentials relaxed some other structures of this formula and put them higher, and DFT didn't calculate them, so one may still be lower.", "The band gap is indirect, from the zone-boundary point k = (0.5, 0.5, −0.5) to the zone-boundary point k = (0, 1, 0.5). The least direct gap lies at the zone-boundary point k = (0.5, 0.5, 0). Here k is in the reciprocal axes of the conventional cell.", "Without a U, the gap in r²SCAN of a compound with moments on an open d shell can be several times too narrow."]}, "run_times": {"relaxation_and_ground_state": ["The learned potential PET-MAD, first guess at the structure, which DFT may not use (25 atoms): 15 s on 4 vCPUs (Intel Xeon).", "r²SCAN single point, 38 runs: from 15 s (25 atoms, 72 k-points, light settings) to 3.5 min (25 atoms, 300 k-points, spin-polarised) on 16 vCPUs (AMD EPYC), summing to 27 min.", "r²SCAN relaxation, 6 runs (25 atoms, spin-polarised): from 69 s (100 k-points, 6 steps) to 3.2 min (120 k-points, 7 steps) on 16 vCPUs (AMD EPYC), summing to 11 min.", "r²SCAN single point, 12 runs (25 atoms, 72 k-points, spin-polarised, light settings): 1.7 to 9.1 min each on 16 vCPUs (AMD EPYC), summing to 66 min.", "r²SCAN single point with band energies, 2 runs (25 atoms, 100 k-points, spin-polarised): 1.7 min (bands at 80 k-points) and 2.7 min (bands at 187 k-points) on 16 vCPUs (AMD EPYC).", "Together these used 29 vCPU-hours."]}}